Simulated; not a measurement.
{"formula": "In2PoSe2", "space_group": "I4_1md", "property": "spin–orbit splittings at the band edges", "method": {"name": "r²SCAN with spin–orbit coupling", "program": "dft", "known_error": "In our tests on 11 semiconductors with no atom heavier than tellurium, r²SCAN's split-off energies were typically 5% under the measured ones (in Carrier and Wei, arXiv:cond-mat/0403409), while its gaps are usually too narrow, and its spin splittings have had only one test against measurement (Sakano et al., arXiv:1205.3005)."}, "notes": ["The bands, and so the gap, were made self-consistent with spin–orbit coupling, with no atom moved.", "Coordinates of k are in the reciprocal axes of the conventional cell.", "The remaining notes are on the crystal's structure and ground state.", "Nearly all the compounds of Po from which the hull is built are copies of like elements' compounds, so a missing competing phase is likelier than usual.", "Without spin–orbit coupling, the gap in r²SCAN+rVV10 of a compound of Pb, Bi or Po can be far wider than the real one, as it is in PbTe and Bi₂Te₃.", "With spin–orbit coupling a gap in r²SCAN+rVV10 is usually too narrow, so it needn't be nearer the real one than the gap without."], "caution": "Some of these results are doubtful; see the notes after them.", "structure": {"cell": {"a": 7.775, "c": 11.278}, "sites": [["In", "8b", 0, 0.2285, 0], ["Po", "4a", 0, 0, 0.5835], ["Se", "8b", 0, 0.2477, 0.2299]], "relaxed_in": "r²SCAN+rVV10", "starting_structure": "a guess, made by putting other elements into another crystal's structure, with its cell estimated from like compounds, by learned potentials and a fit to DFT's volumes"}, "values": {"r²SCAN_gap_without_the_coupling_eV": 1.47, "r²SCAN_gap_with_the_coupling_eV": 1.12, "valence_top_at": "near k = (0.01, 0, 0)", "conduction_bottom_at": "near k = (0.04, 0.03, 0)", "valence_spin_splitting_meV": 4, "valence_spin_splitting_coefficient_α_eV_Å": 0.21, "conduction_spin_splitting_meV": 150, "conduction_spin_splitting_coefficient_α_eV_Å": 1.9}, "ground_state": {"method": "r²SCAN+rVV10", "program": "dft", "energy_above_hull_meV_per_atom": 1, "magnetic_order": "none"}, "notes_on_the_results": {"notes": ["Without the coupling, the valence edge at Γ has three levels within 585 meV. With it, the second pair of levels there lies 365 meV lower than the first, and the third 1.26 eV lower. The closest fit to one threefold level has a split-off energy of 946 meV. That doesn't count as a value, since levels so far apart may be unrelated, and fit by chance.", "Without the coupling, the conduction edge isn't a threefold level that lies clear of the other bands, so it gets no split-off energy.", "Spins at the valence edge: the band's two branches lie 3.5 meV apart. The edge lies 0.008 Å⁻¹ from Γ, where time reversal makes them meet, and under 1 meV higher than the band there. Near Γ they part by 2αk, with a linear coefficient α of 0.21 eV Å across [0 0 1] and next to nothing along it. The two branches carry next to no spin. What they have is about 1% of a full spin, and its share on one axis, 50%, doesn't count.", "Spins at the conduction edge: the band's two branches lie 152 meV apart. The edge lies 0.042 Å⁻¹ from Γ, where time reversal makes them meet, and 41 meV lower than the band there. Near Γ they part by 2αk, with a linear coefficient α of 1.90 eV Å across [0 0 1] and next to nothing along it. The spins circle round the point at right angles to k, in Rashba's pattern. Their component along any one axis makes up at most 50% of their squared length, with each direction of k weighted by its splitting squared. Rashba's pattern makes up 100% of the spins' squared length, with the same weights."]}, "run_times": {"this_property": ["r²SCAN single point, 2 runs (10 atoms): 6 s (3×3×3 k-mesh) and 26 s (5×5×5 k-mesh) on 4 vCPUs.", "r²SCAN single point with band energies, 2 runs (10 atoms, 3×3×3 k-mesh): 11 s (bands at 3 k-points) and 42 s (bands at 42 k-points) on 4 vCPUs (Intel Xeon).", "r²SCAN+SOC single point with band energies (10 atoms, 3×3×3 k-mesh, with a search for the band edges over many further k-points): 2.1 min on 16 vCPUs (AMD EPYC).", "Together these used 39 vCPU-minutes."]}}